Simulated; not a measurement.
{"formula": "BiPaSe4", "space_group": "P2/m", "property": "relaxed structure and formation energy", "method": {"name": "r²SCAN+rVV10", "program": "dft", "known_error": "On compounds of Pa to Cm in our tests, with or without rVV10, it missed over 50 measured formation enthalpies by 0.07 to 0.08 eV per atom and 147 volumes by 2.2% on average. Its competing phases and elements may have used any of our builds. Put on one zero, their energies agreed within 0.13 meV per atom in nine of ten, but about one magnetic run in fifty ended in another state."}, "notes": ["The values with spin–orbit coupling rest on a further run, with no atom moved. All the others leave it out. With Pa to Cm we haven't tested the coupling's effect on the formation energy against measurement, and it can differ much between functionals and between programs.", "The hull is built from a list of measured and predicted phases of these elements, in the same method. Most of those were relaxed by a learned potential and then loosely by DFT, which in a few left the potential's cell as it was.", "In our tests the cohesive energies of Th to Cm missed by up to 1 eV per atom.", "Without spin–orbit coupling, which lowers free atoms of Tl, Pb, Bi and Po, the cohesive energy is too high.", "A label such as Se1 counts that element's sites, in the structure's order.", "Our list of phases has no other structure of this formula, so none was compared.", "Few compounds of Pa have been made, so a missing competing phase is likelier than usual.", "Protactinium has no stable isotope, so this crystal is radioactive.", "Without spin–orbit coupling, the gap in r²SCAN+rVV10 of a compound of Pb, Bi or Po can be far wider than the real one, as it is in PbTe and Bi₂Te₃.", "With spin–orbit coupling a gap in r²SCAN+rVV10 is usually too narrow, so it needn't be nearer the real one than the gap without."], "structure": {"cell": {"a": 6.153, "b": 4.171, "c": 7.151, "beta": 89.79}, "sites": [["Bi", "1a", 0, 0, 0], ["Pa", "1f", 0, 0.5, 0.5], ["Se", "2m", 0.2503, 0, 0.6502], ["Se", "2n", 0.2558, 0.5, 0.1852]], "relaxed_in": "r²SCAN+rVV10", "before_relaxation": {"source": "a calculated one from the Alexandria database", "space_group": "P2/m", "cell": {"a": 6.897, "b": 4.215, "c": 7.2, "beta": 94.1}, "sites": [["Bi", "1a", 0, 0, 0], ["Pa", "1f", 0, 0.5, 0.5], ["Se", "2m", 0.2247, 0, 0.6646], ["Se", "2n", 0.2296, 0.5, 0.2023]]}}, "values": {"formation_energy_eV_per_atom": -1.046, "energy_above_hull_meV_per_atom": 9, "cohesive_energy_eV_per_atom": 4.42, "band_gap_eV": 1.44, "gap_is_direct": false, "least_direct_gap_eV": 1.54, "density_g_per_cm3": 6.84, "volume_Å3_per_atom": 30.59, "magnetic_order": "none", "formation_energy_with_spin_orbit_eV_per_atom": -1.009, "band_gap_with_spin_orbit_eV": 1.25, "least_direct_gap_with_spin_orbit_eV": 1.27, "dimensions_of_bonding": 2, "is_polar": false, "nearest_neighbours_Å": {"Pa–Se": 2.74, "Bi–Se": 2.93}, "neighbours": {"Bi": "6 Se at 2.93 Å [BiSe₆ octahedron, angles 84 to 96°]", "Pa": "6 Se (2 at 2.74 and 4 at 2.81 Å) [PaSe₆ octahedron, angles 84 to 96°]", "Se1": "2 Pa at 2.81 Å and 1 Bi at 2.93 Å", "Se2": "1 Pa at 2.74 Å and 2 Bi at 2.93 Å"}, "lowest_mixture_of_other_formulas": [{"formula": "Pa2Se5", "space_group": "C2/c", "share_of_atoms": 0.583, "formation_energy_eV_per_atom": -1.496, "structure_is_from": "Alexandria"}, {"formula": "Bi2Se3", "space_group": "R-3m", "share_of_atoms": 0.417, "formation_energy_eV_per_atom": -0.439, "structure_is_from": "the Materials Project"}], "energy_above_that_mixture_meV_per_atom": 9}, "notes_on_the_results": {"notes": ["DFT reaches this structure both by itself and after a learned potential has taken the relaxation's first steps. No distortion of lower symmetry was looked for, except any that an order of spins or orbitals brings, so the crystal may be unstable against one.", "Through its 6 Se, Bi shares edges with 2 Bi and 4 Pa. Through its 6 Se, Pa shares edges with 4 Bi and 2 Pa.", "The strongest bonds, judged by their lengths, form layers, and the shortest contact between those is Se–Se at 3.74 Å.", "The formation energy is relative to rhombohedral Bi, tetragonal Pa and trigonal Se.", "No moments survive from a start with parallel spins.", "The band gap is indirect, from the zone-boundary point k = (0.5, 0.5, 0) to the zone-boundary point k = (0, 0.5, 0.5). The least direct gap lies at the zone-boundary point k = (0.5, 0.5, 0). Here k is in the reciprocal axes of the conventional cell."]}, "run_times": {"relaxation_and_ground_state": ["The learned potential PET-MAD, first guess at the structure, which DFT may not use (6 atoms): 11 s on 4 vCPUs (AMD EPYC).", "r²SCAN+rVV10 single point, 3 runs (6 atoms): from 8 s (36 k-points) to 14 s (48 k-points, spin-polarised) on 4 vCPUs, summing to 35 s.", "r²SCAN+rVV10 relaxation, 4 runs (6 atoms): from 11 s (48 k-points, 2 steps) to 17 s (48 k-points, 8 steps) on 4 vCPUs (AMD EPYC), summing to 56 s.", "r²SCAN+rVV10 relaxation (6 atoms, 210 k-points, 5 steps): 15 s on 16 vCPUs (AMD EPYC).", "r²SCAN+rVV10 single point with band energies, 2 runs (6 atoms, 48 k-points): 17 s (bands at 56 k-points) and 22 s (bands at 119 k-points) on 4 vCPUs (AMD EPYC).", "r²SCAN+rVV10+SOC single point with band energies, 2 runs (6 atoms, 36 k-points): 8 s (bands at 11 k-points) and 8 s (with a search for the band edges over many further k-points) on 16 vCPUs.", "Together these used 18 vCPU-minutes."]}}